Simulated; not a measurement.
{"formula": "KAg2MoCl8", "space_group": "P-1", "property": "Bader charges", "method": {"name": "r²SCAN+U+rVV10 (U = 2.7 eV on Mo), with Bader's analysis of the density", "program": "our DFT code", "known_error": "In our tests on over 100 crystals, our DFT code's and VASP's mean charges of an element differed by 0.01 e in the median, and by about 0.3 e at most, in perchlorates, where our DFT code's match a calculation with all the electrons."}, "notes": ["Sites are numbered by element in the order of the structure's list, and are given only where an element's atoms differ by 0.05 e or more.", "A Bader charge is not an oxidation state: in a salt it's usually smaller, and in an alloy it also counts how the atoms share the space.", "Our own script averages the atoms' charges, and gives any maximum of the density on a bond between two like atoms of a non-metal or metalloid to those atoms.", "Electrons between the atoms, as in an electride, count as an atom's unless the density has a maximum there.", "The remaining notes are on the crystal's structure and ground state.", "r²SCAN+U+rVV10 can choose the wrong magnetic order, or give one to a crystal that really has none."], "caution": "The crystal's structure or ground state is in some doubt; see the notes after the results.", "values": {"mean_charges_e": {"K": 0.89, "Ag": 0.72, "Mo": 2.0, "Cl": -0.54}, "charges_of_unlike_sites_e": {"Cl1": -0.59, "Cl2": -0.56, "Cl3": -0.53, "Cl4": -0.48}, "mean_basin_volumes_Å3": {"K": 22.0, "Ag": 19.0, "Mo": 12.2, "Cl": 27.8}}, "structure": {"cell": {"a": 6.475, "b": 6.058, "c": 8.666, "alpha": 119.14, "beta": 90.04, "gamma": 96.16}, "sites": [["K", "1a", 0, 0, 0], ["Ag", "2i", 0.4914, 0.7534, 0.2371], ["Mo", "1b", 0, 0, 0.5], ["Cl", "2i", 0.0334, 0.6499, 0.2143], ["Cl", "2i", 0.1654, 0.7975, 0.6304], ["Cl", "2i", 0.3386, 0.1958, 0.4715], ["Cl", "2i", 0.5003, 0.2784, 0.0655]], "relaxed_in": "r²SCAN+U+rVV10 (U = 2.7 eV on Mo)", "starting_structure": "a calculated one from the Alexandria database"}, "ground_state": {"method": "r²SCAN+U+rVV10", "program": "our DFT code", "energy_above_hull_meV_per_atom": 55, "magnetic_order": "ferromagnetic", "kind_of_order_is_decided_in_this_method": false}, "notes_on_the_results": {"notes": ["The remaining notes are on the crystal's structure and ground state.", "The crystal's relaxation moved far from the starting structure.", "The magnetic order is undecided, since the states that were compared may fill their orbitals differently.", "The crystal comes out as a metal with its U, which suits insulators: a U favours moments, and an order of charges or orbitals that would open a gap can be missed."]}, "run_times": {"this_property": ["Our DFT code, r²SCAN+U+rVV10 single point with Bader charges (12 atoms, 320 k-points, spin-polarised): 2.1 min on 16 vCPUs (Intel Xeon)."]}}